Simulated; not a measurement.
{"formula": "Rb3PO4", "space_group": "Pnma", "property": "elastic stiffness", "method": {"name": "r²SCAN, from the stresses under strains of about 1% with the atoms relaxed, at 0 K", "program": "dft", "known_error": "In our tests of r²SCAN on semiconductors and insulators without moments, the bulk modulus was typically 6% from the measured one (167 crystals), and the shear modulus 4%, mostly too high (57)."}, "notes": ["The constants are the independent ones, in Voigt's notation, with x along a and y in the plane of a and b.", "The first three moduli are a polycrystal's, as Hill's means of Reuss's and Voigt's bounds, and they give the sound speeds and the Debye temperature. The hydrostatic bulk modulus is a single crystal's, in the limit of zero pressure. The minimum conductivity is Cahill's estimate of what vibrations alone would carry in the same solid fully disordered, at high temperature, and isn't the crystal's.", "An elastically stable crystal can still have unstable vibrations.", "The remaining notes are on the crystal's structure and ground state.", "The gap in r²SCAN is typically 20 to 30% too narrow, by our tests."], "structure": {"cell": {"a": 11.674, "b": 8.439, "c": 6.188}, "sites": [["Rb", "4c", 0.0716, 0.25, 0.1369], ["Rb", "8d", 0.1438, 0.0076, 0.6913], ["P", "4c", 0.3856, 0.25, 0.7805], ["O", "4c", 0.2722, 0.25, 0.9119], ["O", "4c", 0.4875, 0.25, 0.9427], ["O", "8d", 0.1084, 0.5988, 0.1385]], "relaxed_in": "r²SCAN", "starting_structure": "a calculated one from the Materials Project"}, "values": {"bulk_modulus_GPa": 37.8, "shear_modulus_GPa": 17.5, "young_modulus_GPa": 45.5, "poisson_ratio": 0.3, "elastically_stable": true, "elastic_constants_GPa": {"C11": 60.0, "C12": 27.3, "C13": 31.3, "C22": 56.1, "C23": 26.4, "C33": 55.0, "C44": 20.3, "C55": 17.8, "C66": 22.2}, "density_g_per_cm3": 3.83, "hydrostatic_bulk_modulus_GPa": 37.8, "bulk_modulus_bounds_GPa": [37.8, 37.9], "shear_modulus_bounds_GPa": [17.2, 17.8], "universal_anisotropy_index": 0.19, "bulk_over_shear_modulus": 2.16, "young_moduli_along_x_y_z_GPa": [38.7, 39.9, 35.3], "linear_compressibilities_along_x_y_z_per_TPa": [7.33, 9.9, 9.26], "longitudinal_sound_speed_km_per_s": 4.0, "transverse_sound_speed_km_per_s": 2.14, "mean_sound_speed_km_per_s": 2.39, "debye_temperature_K": 266, "minimum_lattice_thermal_conductivity_W_per_m_K": 0.65}, "ground_state": {"method": "r²SCAN", "program": "dft", "energy_above_hull_meV_per_atom": 0, "magnetic_order": "none"}, "run_times": {"this_property": ["r²SCAN relaxation in a fixed cell for the elastic constants, 7 runs (32 atoms, 36 k-points): from 13 s (2 steps) to 27 s (5 steps) on 16 vCPUs (AMD EPYC), summing to 2.6 min."]}}